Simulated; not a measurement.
{"formula": "Cu2GeS3", "space_group": "Imm2", "property": "surface energy and work function", "of": {"face": "(0 1 1)", "terminations": ["half a plane of Cu, with S at 0.44 Å and Ge at 1.73 Å beneath it as cut", "half a plane of Cu, with S at 1.16 Å and Cu at 1.59 Å beneath it as cut"]}, "method": {"name": "r²SCAN on a slab", "program": "dft", "known_error": "In our r²SCAN tests, work functions were 0.2 eV too low on average and up to 0.7 (37 faces of 16 crystals), and five elements' mean surface energies within 21% of measurement; compounds' are untested."}, "notes": ["The surface stress is rough: in our test on one face of a metal, it went from 0.8 to 1.9 N/m with the mesh and the thickness.", "The cut leaves half of one plane on each side, and a face that ends in a whole plane can have very different values.", "The cut breaks 13.0 Cu–S (2.27 to 2.30 Å) bonds per nm², for the two new faces together.", "The slab's two sides differ, so its energy and stress are their means, and any pair of numbers is in the order of the terminations.", "The slab is bare and stoichiometric. A learned potential (PET-OMat) chose its cut and starting positions, from which r²SCAN relaxed it, with its middle held. A reconstruction may have been missed, and no other thickness was tried.", "The remaining notes are on the crystal's structure and ground state.", "r²SCAN puts Cu's and Ag's filled d levels too high, so such a compound's gap is typically 0.6 to 1.1 eV too narrow, and can close."], "caution": "Some of these results are doubtful; see the notes after them.", "values": {"mean_surface_energy_J_per_m2": 0.47, "work_function_eV": [4.93, 4.34], "mean_tensile_surface_stress_averaged_over_directions_N_per_m": -0.4, "outer_atoms_move_out_from_slab_middle_A": [{"Cu": -0.88}, {"Cu": -0.9}]}, "structure": {"cell": {"a": 3.748, "b": 11.104, "c": 5.277}, "sites": [["Cu", "4d", 0, 0.3334, 0], ["Ge", "2a", 0, 0, 0.0305], ["S", "2b", 0, 0.5, 0.2591], ["S", "4d", 0, 0.1678, 0.2563]], "relaxed_in": "r²SCAN", "starting_structure": "a calculated one from the Materials Project", "slab": {"atoms": 36, "thickness_A": 14.3, "surface_cell": {"a": 6.43, "b": 7.5, "gamma": 107.0}}}, "ground_state": {"method": "r²SCAN", "program": "dft", "energy_above_hull_meV_per_atom": 11, "magnetic_order": "none"}, "notes_on_the_results": {"notes": ["Relaxing moves Cu atoms by up to 1.1 Å, so the values are of a face that has rearranged, and may no longer end as it was cut."]}, "run_times": {"this_property": ["The learned potential PET-OMat, first guess at the structure, which DFT may not use (6 atoms): 7 s on 4 vCPUs (AMD EPYC).", "The learned potential PET-OMat, screening and relaxations of candidate slabs, 3 runs (at most 112 atoms): from 33 s (1 face) to 2.5 min (14 faces) on 16 vCPUs, summing to 3.6 min.", "r²SCAN relaxation in a fixed cell, 3 runs (cell with vacuum): from 1.8 min (18 atoms, 70 k-points, 4 steps) to 6.5 min (36 atoms, 30 k-points, 4 steps) on 16 vCPUs, summing to 12 min.", "r²SCAN single point, 5 runs: from 29 s (18 atoms, 165 k-points, cell with vacuum) to 2.8 min (36 atoms, 72 k-points, cell with vacuum) on 16 vCPUs, summing to 7.0 min.", "r²SCAN single point (6 atoms, 1,782 k-points): 58 s on 4 vCPUs (AMD EPYC).", "Together these used 6.1 vCPU-hours.", "These runs were for 3 cuts of its faces together."]}}